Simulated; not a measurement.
{"formula": "CaCoBN", "space_group": "P4/nmm", "property": "electric field gradients and quadrupole couplings", "method": {"name": "r²SCAN", "program": "dft", "known_error": "In our tests on 74 crystals, none a known magnet or with a U, 83 quadrupole couplings lay typically 10% from the measured ones, but small ones can be far off, and in four salts with nearly degenerate d orbitals Fe's Mössbauer splittings were mostly 1.6 to 3 times too large."}, "notes": ["The gradients are for atoms at rest. Vzz is the tensor's principal value of largest size. A coupling is the size of eQVzz/h, for the isotope's tabulated quadrupole moment Q (Stone, IAEA, INDC(NDS)-0833, 2021).", "The gradients are those of the magnetic state, whose order, uneven filling of the orbitals or slight distortion can give a site a gradient or an asymmetry that the structure's symmetry forbids. Where it makes a site's atoms differ, the largest is given. An NQR line leaves out the hyperfine field of that order, which would split it.", "The remaining notes are on the crystal's structure and ground state.", "r²SCAN can give a metal moments that are too large, or that the real one lacks, and can choose the wrong order.", "r²SCAN puts the magnetic metals Cr, Fe and Co too low in energy beside many of their compounds, so this crystal's energy above the hull may be too high."], "caution": "Some of these results are doubtful; see the notes after them.", "structure": {"origin_choice": 2, "cell": {"a": 3.46, "c": 7.863}, "sites": [["Ca", "2c", 0.25, 0.25, 0.3444], ["Co", "2a", 0.75, 0.25, 0], ["B", "2c", 0.25, 0.25, 0.8328], ["N", "2c", 0.25, 0.25, 0.6577]], "relaxed_in": "r²SCAN", "starting_structure": "a calculated one from the Alexandria database"}, "values": {"sites": {"Ca": {"Vzz_1e21_V_per_m2": 2.19, "asymmetry": 0.0, "isotope": "43Ca", "quadrupole_coupling_size_MHz": 2.16, "highest_NQR_line_MHz": 0.462}, "Co": {"Vzz_1e21_V_per_m2": -3.55, "asymmetry": 0.0, "isotope": "59Co", "quadrupole_coupling_size_MHz": 36.1, "highest_NQR_line_MHz": 7.73}, "B": {"Vzz_1e21_V_per_m2": -2.33, "asymmetry": 0.0, "Vzz_axis": "along c (towards a neighbouring N)", "isotope": "11B", "quadrupole_coupling_size_MHz": 2.29, "highest_NQR_line_MHz": 1.14}, "N": {"Vzz_1e21_V_per_m2": -1.96, "asymmetry": 0.0, "isotope": "14N", "quadrupole_coupling_size_MHz": 0.969, "highest_NQR_line_MHz": 0.727}}}, "ground_state": {"method": "r²SCAN", "program": "dft", "energy_above_hull_meV_per_atom": 47, "magnetic_order": "antiferromagnetic"}, "notes_on_the_results": {"notes": ["By Löwdin's projections, B's p orbital along the axis of Vzz holds 0.95 electrons, and the two across it 0.79 each on average. These counts move charge from anions to cations, so they compare only between sites with like neighbours, and to about 0.03 electron. In our tests an imbalance of under 0.2 electron followed the gradient poorly.", "At Ca, Co and N, a coarser mesh of k-points may change the gradient by up to a quarter, or by 0.04 × 10²¹ V/m² where it is small.", "The remaining notes are on the crystal's structure and ground state.", "Without a U, r²SCAN may turn an insulating nitride with moments into a metal: in our tests HSE06 opened a gap of over 0.3 eV in 12 of 40 such metals."]}, "run_times": {"this_property": ["r²SCAN single point with electric field gradients, 2 runs (16 atoms, spin-polarised): 17 s (484 k-points) and 31 s (972 k-points) on 16 vCPUs (AMD EPYC).", "r²SCAN single point (16 atoms, 512 k-points, spin-polarised): 24 s on 16 vCPUs (AMD EPYC).", "Together these used 19 vCPU-minutes."]}}